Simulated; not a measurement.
{"material": "amorphous C₅₁H₄₉ at 1.626 g/cm³", "nominal_atomic_percent": {"C": 51.0, "H": 49.0}, "how_its_cells_were_made": "Learned potentials (NEPs) cooled 6 melts of about 151 atoms (starting temperature 4000 K) at 8.8 to 35 K/ps, at the stated density. Of several coolings of each, the amorphous one of lowest energy was annealed by the learned potential PET-MAD. The amorphous ones were 6 from NEP89. VASP, in r²SCAN+rVV10 without spin, then relaxed each glass's atoms at 0 K. Springs hindered gas molecules from forming while it was hot. The density is an input. So fast a quench leaves far more dangling bonds than a real film has, and the composition may really crystallise or unmix.", "remarks": ["Some of these results are doubtful; see the notes after them."], "cell": "Number 2 of 6. One cell's values scatter about the glass's.", "atoms_in_the_cell": {"C": 77, "H": 74}, "structure": {"method": "A learned potential's quench, last relaxed in r²SCAN+rVV10 by our DFT code.", "cubic_cell_side_angstrom": 10.068, "positions_angstrom": {"C": [[5.14, 1.05, 1.96], [3.44, 8.59, 3.02], [0.98, 8.24, 3.01], [9.05, 6.26, 2.04], [9.71, 5.92, 7.03], [2.38, 2.8, 4.78], [2.26, 8.57, 3.77], [5.36, 5.38, 7.89], [1.21, 2.81, 1.22], [4.92, 7.24, 9.98], [2.5, 3.97, 4.13], [4.38, 3.64, 0.91], [10.0, 7.36, 7.28], [1.58, 1.6, 2.03], [9.36, 1.24, 7.05], [0.49, 4.91, 7.45], [5.87, 8.8, 1.56], [1.7, 5.21, 8.21], [8.8, 2.15, 1.25], [7.19, 7.05, 0.62], [3.43, 1.92, 7.99], [2.95, 0.48, 7.73], [7.08, 8.25, 1.36], [0.55, 8.61, 0.56], [3.53, 8.1, 1.72], [4.09, 5.61, 3.35], [8.11, 6.08, 0.92], [7.94, 0.89, 4.95], [1.09, 7.62, 1.58], [1.6, 0.38, 7.05], [1.61, 5.75, 9.53], [4.72, 9.07, 3.65], [3.31, 8.16, 6.06], [4.75, 2.03, 4.34], [1.43, 5.01, 4.29], [1.35, 9.75, 5.83], [5.81, 8.14, 5.71], [2.62, 6.58, 9.99], [3.84, 6.6, 9.35], [3.04, 9.8, 9.04], [0.3, 6.37, 1.39], [9.18, 0.7, 5.77], [4.93, 1.91, 8.21], [7.13, 7.77, 6.24], [5.61, 9.82, 2.61], [3.34, 1.69, 4.78], [8.14, 1.83, 3.75], [5.29, 6.04, 2.82], [8.6, 5.65, 6.26], [7.12, 6.14, 4.31], [9.65, 4.33, 0.21], [8.32, 5.01, 0.03], [4.28, 3.34, 2.37], [7.62, 8.35, 7.33], [0.11, 10.0, 5.23], [4.74, 8.09, 1.04], [4.77, 2.19, 2.86], [5.56, 4.58, 6.66], [8.65, 1.21, 2.46], [6.19, 6.72, 9.74], [3.62, 4.31, 3.25], [8.91, 8.11, 8.03], [4.06, 5.76, 8.22], [9.83, 3.28, 1.34], [0.54, 5.49, 0.38], [7.38, 4.74, 3.92], [2.31, 8.89, 5.16], [2.49, 7.16, 1.28], [7.89, 6.69, 5.45], [0.55, 1.09, 7.63], [6.38, 5.67, 8.81], [5.6, 8.03, 4.3], [8.24, 1.84, 7.82], [7.53, 4.87, 8.98], [2.92, 5.21, 7.58], [4.74, 8.4, 6.51], [6.1, 6.85, 3.71]], "H": [[0.32, 3.9, 7.08], [3.9, 2.85, 0.33], [7.6, 2.46, 7.2], [2.99, 4.77, 6.59], [4.08, 9.68, 9.34], [5.43, 1.25, 4.67], [0.88, 7.48, 7.8], [8.42, 4.48, 4.13], [9.3, 9.08, 8.33], [2.9, 2.33, 8.86], [4.89, 8.4, 7.58], [0.73, 1.57, 8.59], [2.95, 0.89, 4.14], [2.63, 6.28, 1.95], [5.43, 3.68, 0.57], [7.6, 9.97, 4.62], [5.96, 1.36, 1.29], [4.46, 9.74, 4.45], [1.1, 9.54, 0.58], [7.6, 1.06, 8.24], [3.69, 0.05, 7.06], [6.54, 10.01, 3.13], [5.49, 5.25, 5.79], [0.64, 8.2, 9.63], [3.62, 6.25, 4.08], [2.6, 8.81, 8.98], [8.61, 2.43, 8.65], [1.1, 0.71, 1.63], [8.82, 7.14, 2.63], [7.19, 2.32, 3.52], [9.05, 1.52, 0.39], [5.22, 1.22, 9.01], [9.04, 5.42, 2.72], [3.35, 7.14, 5.65], [7.93, 8.63, 1.91], [5.75, 5.48, 2.03], [5.32, 2.89, 8.48], [2.65, 1.43, 2.0], [0.56, 4.56, 4.78], [8.36, 4.61, 6.09], [2.76, 8.03, 7.0], [0.4, 9.14, 2.85], [3.38, 1.24, 5.76], [4.31, 0.84, 1.29], [6.99, 9.09, 7.81], [1.46, 2.63, 5.35], [7.77, 4.12, 8.25], [8.7, 7.58, 8.97], [2.54, 0.29, 9.83], [1.28, 1.7, 3.07], [9.59, 0.7, 2.66], [1.73, 5.86, 4.92], [9.57, 8.83, 0.75], [3.9, 4.58, 0.64], [1.14, 5.4, 3.32], [7.13, 4.51, 2.89], [6.52, 4.08, 6.63], [7.14, 1.28, 5.58], [9.92, 9.51, 4.32], [8.71, 7.23, 4.93], [1.85, 3.65, 1.49], [6.79, 4.05, 4.53], [9.89, 3.81, 9.34], [7.96, 0.44, 2.14], [5.43, 1.58, 7.3], [0.38, 7.6, 3.66], [7.82, 2.58, 1.03], [8.84, 2.61, 4.06], [0.08, 7.84, 6.31], [5.07, 2.95, 4.81], [1.42, 2.62, 0.16], [3.17, 2.58, 7.17], [4.79, 3.83, 6.53], [9.72, 3.76, 2.32]]}}, "density": {"method": "It's an input.", "g_per_cm3": 1.63}, "pressure": {"method": "The static pressure at that density, in r²SCAN+rVV10 by our DFT code.", "known_error": "It was within 1.5 GPa of VASP's in 19 films. It depends on the quench, and isn't a prediction of a deposited film's stress.", "gpa": 5.7}, "thermal_conductivity": {"method": "Calculated by the harmonic theory of Allen and Feldman, in r²SCAN+rVV10 without spin, by our plane-wave PAW DFT code. That relaxed the cell's atoms again at its volume, to 0.003 eV/Å, and found its force constants by perturbation theory, at 500 eV and the k-point (¼, ¼, ¼). They were interpolated to 4×4×4 wavevectors. The long-ranged forces of the Born charges are left out in this cell, where the filled and empty levels at that k-point, which may be a defect's, lie within 0.5 eV, and the levels there are smeared by 0.05 eV. A mode's diffusivity sums its couplings to the others by the heat flux, and we gave that sum's delta function a Gaussian's standard deviation of 2.5 meV, which is four spacings of the lower half of the modes. The modes have Bose–Einstein statistics, and the structure is frozen at every temperature. Anharmonicity, the long free paths of sound waves, any electrons' heat and a film's interfaces are left out.", "known_error": "It failed its check, and can read far too low. For 17 films of silicon nitride, silicon and carbon at room temperature, it gave a median 0.7 of the measured value, and 0.4 to 1.0 for eight in ten. It told them apart no better than one constant does. Hydrogenated silicon came out at a third of the measured value, and a bulk diamond-like carbon at under a tenth. Three carbon films read 0.8 to 1.5 at room temperature, and 0.4 to 0.9 at 100 K.", "at_300_k_w_per_m_k": 0.711, "along_x_y_and_z_at_300_k_w_per_m_k": [0.988, 0.55, 0.596], "by_temperature_w_per_m_k": {"100 K": 0.306, "150 K": 0.441, "200 K": 0.55, "250 K": 0.638, "300 K": 0.711, "400 K": 0.823, "500 K": 0.901, "600 K": 0.956}}, "notes_on_the_results": {"remarks": ["The cells together hold free molecules, which a real film might lose: 1 CH4."]}, "run_times": ["r²SCAN+rVV10 relaxation, perturbation theory and Allen–Feldman sums in our DFT code (151 atoms): 492 s on 16 vCPUs (AMD EPYC)."]}